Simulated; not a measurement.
{"material": "amorphous Sn₄₇In₃₂Al₂₁ oxide", "family": "amorphous oxide semiconductors", "design": {"base": "Sn", "second": "In", "second_percent": 32, "third": "Al", "third_percent": 21, "fourth": null, "fourth_percent": 0}, "nominal_atomic_percent": {"Al": 7.68, "In": 11.7, "O": 63.44, "Sn": 17.18}, "method": "One cell of this glass, which learned potentials quenched from the melt and DFT then relaxed. One cell's values scatter about the glass's. Springs kept the hot anions from pairing. So fast a quench leaves more disorder than a real glass has, and the composition may really crystallise or unmix. VASP then calculated the cells in r²SCAN+rVV10 at one k-point, without spin. A cell counts as relaxed if no force is over 0.15 eV/Å. A learned potential proposes how the ions follow a strain or a field, and directions in which it slides are pinned. That can leave one cell's modulus a fifth too high. The moduli are Voigt's averages, an upper bound. Neighbours are counted within 1.32 times the cation's usual distance to its three nearest anions, and their means are over the cations. The mean bond length averages each kind of bond's median. The formation energy is from the elements' crystals and molecules, whose runs had their own cutoff and k-meshes, with no correction. The electrons' responses are plain r²SCAN's. ε∞ is from our DFT code, by perturbation theory on a 3×3×3 mesh, with the cells as VASP had relaxed them. The ions' part of κ is VASP's, with Born charges from a finite field at one k-point. The spectrum is VASP's, of independent electrons on a 3×3×3 mesh, with the empty bands raised by HSE06's shift. Tauc's line is fitted where α is 30,000 to 200,000 per cm, and no gap is given where it ends well below the cells' lowest transitions. The index is at 633 nm, from our DFT code's ε∞, with that spectrum's dispersion.", "check_against_measurements": {"summary": "Against measurements on dense films and bulk glasses of oxides and oxynitrides, this method's mean error, and its root-mean-square error in a change, were: density 1% low and 5% (45 cases); Young's modulus 18% low and 21% (29 cases); index 1% high and 3% (34 cases); dielectric constant κ 3% low and 37% (76 cases); Tauc gap 13% low and 23% (31 cases, and 1 with no value). Over amorphous materials of all sorts, they were 1% high and 2% for 50 bond lengths, and 1% high and 13% for 53 coordination numbers. No formation energy or thermal conductivity was compared. Those cases had ε∞ from VASP's finite field at one k-point, so the index and κ with our DFT code's ε∞ haven't been compared with measurements.", "properties": {"density": {"bar": "met", "least_change_taken_as_resolved": "12%"}, "Young's modulus": {"bar": "missed, with an error in a change of 21% (23% among films), against a bar of 11% and 64% for predicting no change", "least_change_taken_as_resolved": "26%"}, "refractive index": {"bar": "missed, with an error in a change of 4.1% among films, against a bar of 3.5% and 19% for predicting no change", "least_change_taken_as_resolved": "7%"}, "dielectric constant κ": {"bar": "missed, with an error in a change of 37% (45% among films), against a bar of 15% and 90% for predicting no change", "least_change_taken_as_resolved": "57%"}, "mean bond length": {"bar": "missed, with an error in a change of 2.7% among films, against a bar of 2% and 22% for predicting no change", "least_change_taken_as_resolved": "4%"}, "mean coordination number": {"bar": "missed, with an error in a change of 13% (15% among films), against a bar of 10% and 69% for predicting no change", "least_change_taken_as_resolved": "17%"}}}, "atoms_in_the_cell": {"Al": 7, "In": 11, "O": 61, "Sn": 17}, "density_g_per_cm3": 6.092, "youngs_modulus_gpa": 110.551, "mean_coordination": 5.514, "mean_bond_length_angstrom": 2.05, "formation_energy_ev_per_atom": -2.025, "static_dielectric_constant": 14.384, "refractive_index": 2.056, "bulk_modulus_gpa": 109.538, "shear_modulus_gpa": 41.504, "electronic_dielectric_constant": 4.043, "hse06_gap_between_levels_at_gamma_ev": 2.513, "failures": [], "structure_from_the_learned_potential": {"cubic_cell_side_angstrom": 10.675, "positions_angstrom": {"Al": [[4.473, 8.655, 4.332], [0.545, 2.147, 7.544], [2.383, 2.757, 5.15], [4.275, 8.487, 7.84], [4.554, 10.267, 0.907], [1.704, 6.669, 8.73], [1.087, 4.894, 0.566]], "In": [[10.176, 9.879, 8.556], [7.394, 6.065, 5.646], [8.157, 0.251, 0.524], [2.135, 10.19, 6.238], [3.204, 3.876, 8.772], [1.557, 1.652, 0.02], [4.351, 6.486, 10.614], [8.515, 2.112, 6.416], [9.329, 5.681, 8.686], [1.832, 9.839, 2.868], [10.649, 2.905, 2.785]], "O": [[3.746, 5.392, 4.163], [4.881, 2.771, 7.874], [8.109, 3.925, 9.004], [6.039, 6.745, 1.291], [0.408, 6.042, 7.625], [7.517, 6.299, 7.825], [5.039, 1.149, 1.824], [5.476, 5.444, 6.48], [2.472, 4.1, 6.334], [5.018, 0.645, 10.078], [5.693, 9.911, 5.088], [2.667, 8.189, 8.609], [2.688, 0.05, 1.07], [8.712, 7.729, 2.334], [3.906, 8.644, 0.291], [3.394, 2.806, 10.569], [8.143, 8.117, 5.405], [8.832, 3.773, 1.981], [10.258, 4.732, 10.327], [3.98, 7.942, 6.079], [2.238, 5.618, 10.133], [3.691, 10.299, 7.55], [0.465, 0.842, 2.99], [1.437, 2.78, 8.865], [5.291, 4.52, 9.783], [0.51, 7.669, 9.749], [3.246, 10.226, 4.441], [8.402, 8.982, 7.977], [1.307, 10.629, 9.367], [1.428, 6.557, 5.042], [9.835, 1.158, 7.915], [0.503, 9.007, 6.792], [6.994, 5.062, 3.882], [5.232, 7.284, 8.938], [5.912, 9.329, 7.898], [8.85, 0.078, 5.629], [3.129, 5.835, 7.952], [6.712, 9.278, 0.273], [3.6, 5.655, 1.716], [8.499, 6.939, 10.198], [1.553, 1.519, 6.186], [0.644, 5.993, 1.903], [7.947, 10.384, 2.551], [3.015, 8.056, 3.339], [6.619, 1.761, 4.316], [5.803, 7.416, 3.882], [10.262, 3.417, 6.776], [1.145, 3.765, 4.252], [5.126, 9.549, 2.601], [0.042, 9.185, 4.044], [7.484, 3.879, 6.397], [9.476, 9.55, 10.521], [5.843, 3.774, 2.027], [9.909, 1.627, 0.386], [1.266, 3.321, 1.288], [3.75, 2.228, 4.33], [9.566, 5.962, 5.33], [7.208, 2.096, 0.2], [9.116, 2.268, 4.132], [0.975, 8.655, 1.387], [6.951, 0.903, 7.246]], "Sn": [[7.277, 9.719, 6.367], [5.244, 2.629, 0.447], [6.347, 4.374, 7.999], [3.621, 5.909, 6.069], [10.205, 7.867, 5.424], [0.525, 4.889, 5.888], [4.977, 0.793, 3.825], [7.087, 8.036, 9.226], [2.212, 6.298, 3.085], [6.832, 8.397, 2.222], [2.05, 9.095, 10.384], [8.887, 3.283, 0.025], [9.444, 0.134, 3.769], [7.406, 3.217, 3.303], [9.922, 7.776, 0.762], [5.188, 0.792, 8.125], [5.344, 5.627, 2.835]]}}, "structure_relaxed_by_dft": {"cubic_cell_side_angstrom": 10.661, "positions_angstrom": {"Al": [[4.471, 8.646, 4.329], [0.54, 2.14, 7.536], [2.372, 2.755, 5.134], [4.267, 8.479, 7.828], [4.591, 10.226, 0.899], [1.696, 6.669, 8.712], [1.085, 4.891, 0.556]], "In": [[10.159, 9.87, 8.563], [7.368, 6.071, 5.628], [8.132, 0.254, 0.538], [2.126, 10.162, 6.231], [3.198, 3.87, 8.738], [1.569, 1.647, 0.03], [4.349, 6.463, 10.593], [8.499, 2.122, 6.406], [9.31, 5.681, 8.67], [1.848, 9.833, 2.864], [10.634, 2.903, 2.765]], "O": [[3.743, 5.359, 4.152], [4.874, 2.771, 7.844], [8.093, 3.916, 8.98], [6.043, 6.727, 1.296], [0.403, 6.041, 7.607], [7.501, 6.305, 7.811], [5.072, 1.124, 1.823], [5.451, 5.445, 6.466], [2.463, 4.085, 6.332], [5.029, 0.637, 10.06], [5.698, 9.905, 5.081], [2.659, 8.19, 8.596], [2.714, 0.042, 1.067], [8.71, 7.717, 2.35], [3.91, 8.614, 0.287], [3.395, 2.792, 10.537], [8.13, 8.115, 5.396], [8.809, 3.776, 1.962], [10.241, 4.729, 10.312], [3.975, 7.94, 6.069], [2.233, 5.614, 10.111], [3.679, 10.299, 7.546], [0.483, 0.844, 2.985], [1.428, 2.778, 8.859], [5.288, 4.518, 9.766], [0.501, 7.658, 9.732], [3.252, 10.206, 4.444], [8.393, 8.969, 7.974], [1.305, 10.62, 9.366], [1.45, 6.54, 5.048], [9.815, 1.16, 7.915], [0.493, 8.988, 6.794], [6.995, 5.057, 3.868], [5.225, 7.277, 8.924], [5.901, 9.321, 7.885], [8.846, 0.086, 5.626], [3.118, 5.841, 7.935], [6.673, 9.275, 0.294], [3.591, 5.64, 1.706], [8.481, 6.928, 10.195], [1.546, 1.513, 6.174], [0.637, 5.991, 1.893], [7.936, 10.366, 2.569], [3.008, 8.035, 3.343], [6.594, 1.791, 4.343], [5.796, 7.39, 3.898], [10.244, 3.413, 6.771], [1.138, 3.768, 4.239], [5.114, 9.512, 2.607], [0.051, 9.17, 4.043], [7.476, 3.892, 6.379], [9.442, 9.531, 10.526], [5.823, 3.758, 2.029], [9.898, 1.627, 0.406], [1.285, 3.326, 1.286], [3.73, 2.226, 4.293], [9.552, 5.956, 5.301], [7.201, 2.096, 0.192], [9.105, 2.267, 4.119], [0.978, 8.645, 1.391], [6.953, 0.912, 7.251]], "Sn": [[7.272, 9.716, 6.365], [5.237, 2.613, 0.448], [6.334, 4.386, 7.978], [3.595, 5.91, 6.046], [10.184, 7.86, 5.423], [0.515, 4.882, 5.878], [4.976, 0.793, 3.826], [7.074, 8.032, 9.221], [2.208, 6.276, 3.08], [6.828, 8.376, 2.241], [2.055, 9.083, 10.376], [8.874, 3.277, 0.011], [9.448, 0.139, 3.768], [7.398, 3.214, 3.294], [9.916, 7.757, 0.771], [5.184, 0.796, 8.109], [5.333, 5.608, 2.831]]}}, "run_times": ["melt and quench on the learned potential PET-MAD-S 1.6 (96 atoms): 4,404 s on 16 vCPUs (AMD EPYC).", "r²SCAN response to a field in our DFT code, 4 runs (96 to 104 atoms): 24 to 35 s each on one H100."]}